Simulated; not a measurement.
{"formula": "Pt15AlSn4", "space_group": "P4/mmm", "property": "electric field gradients and quadrupole couplings", "method": {"name": "r²SCAN", "program": "dft", "known_error": "These runs use's own PAW data, which differ from the ground state's."}, "notes": ["The gradients are for atoms at rest. Vzz is the tensor's principal value of largest size. A coupling is the size of eQVzz/h, for the isotope's tabulated quadrupole moment Q (Stone, IAEA, INDC(NDS)-0833, 2021). A site's number counts its element's sites in the structure's order.", "Spin–orbit coupling is left out, which can move the gradients at and beside Pt and Sn. In our tests it moved some heavy elements' by next to nothing, and Bi's in Bi₂Se₃ by over half."], "caution": "Some of these results are doubtful; see the notes after them.", "structure": {"cell": {"a": 3.996, "c": 20.022}, "sites": [["Pt", "1a", 0, 0, 0], ["Pt", "2e", 0, 0.5, 0.5], ["Pt", "2g", 0, 0, 0.1962], ["Pt", "2g", 0, 0, 0.3987], ["Pt", "4i", 0, 0.5, 0.0934], ["Pt", "4i", 0, 0.5, 0.2971], ["Al", "1c", 0.5, 0.5, 0], ["Sn", "2h", 0.5, 0.5, 0.1943], ["Sn", "2h", 0.5, 0.5, 0.3982]], "relaxed_in": "r²SCAN", "starting_structure": "a guess, made by putting other elements into a known structure and scaling its cell"}, "values": {"sites": {"Pt1": {"Vzz_1e21_V_per_m2": -9.76, "asymmetry": 0.0, "Vzz_axis": "along c"}, "Pt2": {"Vzz_1e21_V_per_m2": -17.1, "asymmetry": 0.02, "Vzz_axis": "at right angles to c"}, "Pt3": {"Vzz_1e21_V_per_m2": -16.6, "asymmetry": 0.0, "Vzz_axis": "along c"}, "Pt4": {"Vzz_1e21_V_per_m2": -16.8, "asymmetry": 0.0, "Vzz_axis": "along c"}, "Pt5": {"Vzz_1e21_V_per_m2": -13.2, "asymmetry": 0.05, "Vzz_axis": "at right angles to c"}, "Pt6": {"Vzz_1e21_V_per_m2": -16.7, "asymmetry": 0.04, "Vzz_axis": "at right angles to c"}, "Al": {"Vzz_1e21_V_per_m2": -0.4, "asymmetry": 0.0, "isotope": "27Al", "quadrupole_coupling_size_MHz": 1.42, "highest_NQR_line_MHz": 0.426}, "Sn1": {"Vzz_1e21_V_per_m2": 1.36, "asymmetry": 0.0}, "Sn2": {"Vzz_1e21_V_per_m2": 0.74, "asymmetry": 0.0}}}, "ground_state": {"method": "r²SCAN", "program": "dft", "energy_above_hull_meV_per_atom": 0, "magnetic_order": "none"}, "notes_on_the_results": {"notes": ["By Löwdin's projections in the DFT code, Pt2's d orbitals hold 9.07 electrons, and dxy + dx²−y² − (dxz + dyz)/2 − dz² is +0.01, with z along the axis of Vzz; Pt4's d orbitals hold 9.08 electrons, and dxy + dx²−y² − (dxz + dyz)/2 − dz² is +0.01, with z along the axis of Vzz; Pt6's d orbitals hold 9.07 electrons, and dxy + dx²−y² − (dxz + dyz)/2 − dz² is +0.01, with z along the axis of Vzz. These counts move charge from anions to cations, so they compare only between sites with like neighbours, and to about 0.03 electron. A positive imbalance makes Vzz more positive, but uneven p orbitals, which aren't counted, often outweigh it.", "The gradient at Pt1, Pt2, Pt3, Pt4, Pt5 and Pt6 is what is left of large parts that cancel.", "At Al, Sn1 and Sn2, a coarser mesh of k-points may change the gradient by up to a quarter, or by 0.04 × 10²¹ V/m² where it is small.", "We haven't compared a gradient at Pt1, Pt2, Pt3, Pt4, Pt5 and Pt6 with measurement, so the known error doesn't cover it.", "The remaining notes are on the crystal's structure and ground state.", "Spin–orbit coupling takes the ground state's density of states at the Fermi level from 0.31 to 0.39 per eV per atom."]}, "run_times": {"this_property": ["r²SCAN single point with electric field gradients (20 atoms, 576 k-points): 2.6 min on 4 vCPUs (Intel Xeon).", "r²SCAN single point with electric field gradients on a coarser k-mesh as a check (20 atoms, 324 k-points): 58 s on 4 vCPUs (Intel Xeon).", "r²SCAN single point (20 atoms, 676 k-points): 36 s on 16 vCPUs (Intel Xeon).", "Together these used 24 vCPU-minutes."]}}